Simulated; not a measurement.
{"material": "amorphous SnO₂ on GaN", "family": "amorphous insulators on GaN and silicon carbide", "design": {"channel": "GaN", "host": "Sn", "guest": null, "share": 0.5, "nitrogen": 0}, "what": "one cell of amorphous SnO₂", "formula": "Sn37O74", "method": "Quenched from the melt with the learned potential PET-MAD, which also gave the vibrations, and relaxed with its cell in r²SCAN (our DFT code). The gap with vibrations is from one snapshot, so its difference from the gap at rest is noisy. A gap is at Γ. It passes over one filled level for every 20 anions, and up to as many empty ones that are spread over fewer than ten atoms. The optical permittivity is from r²SCAN in VASP.", "check_against_measurements": {"summary": "Barriers for holes were compared with 18 photoemission values from three groups, mostly of simple oxides on GaN. A change of insulator within one group's values was 0.63 eV off, against 1.03 eV for predicting no change, but among the metal oxides alone it was hardly better than predicting no change. Barriers for electrons failed the same check (1.6 eV off, no better than no change), and oxynitrides, the interface's own dipole and the other properties are unchecked.", "properties": {"barrier for holes": {"bar": "missed, with an error in a change of 0.63 eV, where 0.5 was allowed and predicting no change gives 1.03", "least_change_taken_as_resolved": "0.65 eV"}}, "failed": {"barrier for electrons": "an error in a change of 1.63 eV, against a bar of 0.50 and 1.60 for predicting no change"}}, "known_limit": "Against 12 measured cases on GaN and SiC, ten of this method's conduction edges were within about 0.8 eV, as often high as low. MgO's was about 3 eV too low, and that of an oxide of Al and Ti 1.5 eV too high. So a change in the barrier for electrons between insulators was no better than predicting none.", "caveats": ["By our own rule, a cell is partly crystallised if its cations' strongest Bragg peak is over half a perfect crystal's. Glassy ones have 0.15 to 0.4 of it, and some lie between.", "The hybrid's gaps of these glasses can miss those of real films by about 2 eV either way. Silica's is 9.9 eV against a measured 8.9 (Afanas'ev and Stesmans, 2000), and MgO's barriers on GaN are 2.3 eV for holes and 0.1 for electrons, against a measured 1.2 and 2.8 (Supardan and colleagues, 2019)."], "quench_ps": 14.1, "partly_crystallised": false, "density_g_cm3": 5.982, "optical_permittivity_zz": 4.046, "gap_ev": {"r2scan": 1.408, "hse06": 2.428, "dielectric_dependent_pbe0": 3.129, "dielectric_dependent_pbe0_with_vibrations": 2.994}, "cations": {"Sn": {"anions_around": 5.568, "median_bond_angstrom": 2.065}}, "largest_force_left_ev_angstrom": 0.044, "structure_from_learned_potential": {"lattice_angstrom": [[11.661, 0.0, 0.0], [0.0, 11.661, 0.0], [0.0, 0.0, 11.661]], "sites_fractional": [["O", 0.4525, 0.6399, 0.2366], ["O", 0.1573, 0.411, 0.7223], ["O", 0.2669, 0.7323, 0.304], ["O", 0.473, 0.5523, 0.465], ["Sn", 0.9685, 0.907, 0.1347], ["Sn", 0.4172, 0.7065, 0.3936], ["Sn", 0.3069, 0.6147, 0.6631], ["Sn", 0.1283, 0.3842, 0.5402], ["O", 0.6364, 0.5376, 0.6294], ["O", 0.6847, 0.2783, 0.7532], ["O", 0.3363, 0.7493, 0.5452], ["Sn", 0.429, 0.1794, 0.9753], ["O", 0.5895, 0.5184, 0.8504], ["O", 0.7817, 0.8291, 0.5496], ["O", 0.8012, 0.1366, 0.9438], ["Sn", 0.0927, 0.0709, 0.446], ["Sn", 0.5336, 0.9668, 0.7406], ["O", 0.814, 0.5843, 0.4549], ["O", 0.5979, 0.7221, 0.4108], ["Sn", 0.7531, 0.4189, 0.1973], ["O", 0.8831, 0.6287, 0.9985], ["Sn", 0.015, 0.5398, 0.0799], ["O", 0.8614, 0.0717, 0.6833], ["Sn", 0.9521, 0.6274, 0.5369], ["O", 0.0144, 0.0663, 0.8496], ["O", 0.5023, 0.1396, 0.3613], ["Sn", 0.6087, 0.1738, 0.493], ["O", 0.6747, 0.8005, 0.0436], ["O", 0.7327, 0.6877, 0.8419], ["O", 0.5741, 0.8181, 0.649], ["O", 0.2311, 0.8818, 0.8181], ["O", 0.6876, 0.9411, 0.84], ["O", 0.7618, 0.1938, 0.4382], ["Sn", 0.291, 0.6512, 0.1452], ["O", 0.9452, 0.783, 0.2485], ["O", 0.3541, 0.0306, 0.2369], ["O", 0.5285, 0.079, 0.8806], ["O", 0.6721, 0.9785, 0.35], ["O", 0.3072, 0.4897, 0.1097], ["Sn", 0.5635, 0.3913, 0.7316], ["Sn", 0.2852, 0.3043, 0.7634], ["Sn", 0.839, 0.1001, 0.3186], ["O", 0.9587, 0.2918, 0.7884], ["O", 0.8306, 0.4573, 0.8344], ["O", 0.0109, 0.1547, 0.3164], ["O", 0.0665, 0.6146, 0.4106], ["O", 0.748, 0.3788, 0.0239], ["O", 0.4076, 0.256, 0.1257], ["Sn", 0.2487, 0.3385, 0.0984], ["O", 0.3703, 0.3498, 0.3518], ["Sn", 0.5561, 0.7032, 0.1154], ["Sn", 0.1765, 0.0247, 0.8814], ["O", 0.6665, 0.5655, 0.11], ["O", 0.0062, 0.7881, 0.528], ["O", 0.1174, 0.6501, 0.1513], ["O", 0.2653, 0.1014, 0.4433], ["O", 0.652, 0.4387, 0.3301], ["Sn", 0.2446, 0.9552, 0.131], ["Sn", 0.3922, 0.4045, 0.5072], ["O", 0.609, 0.0314, 0.5875], ["Sn", 0.3192, 0.9348, 0.5209], ["Sn", 0.0126, 0.3181, 0.2597], ["Sn", 0.3345, 0.7636, 0.8888], ["O", 0.1982, 0.2217, 0.2138], ["O", 0.4806, 0.8637, 0.8794], ["O", 0.1733, 0.9041, 0.4432], ["Sn", 0.9003, 0.7355, 0.8606], ["O", 0.1944, 0.1549, 0.7624], ["O", 0.2513, 0.5182, 0.5302], ["O", 0.076, 0.373, 0.1093], ["Sn", 0.5925, 0.9423, 0.992], ["Sn", 0.3388, 0.1918, 0.3079], ["O", 0.9029, 0.873, 0.9733], ["O", 0.9108, 0.8668, 0.7561], ["Sn", 0.9169, 0.922, 0.5896], ["O", 0.4346, 0.6805, 0.76], ["O", 0.4892, 0.8627, 0.1534], ["O", 0.265, 0.8037, 0.0536], ["Sn", 0.0003, 0.4686, 0.7794], ["Sn", 0.6002, 0.6684, 0.7375], ["O", 0.8431, 0.2707, 0.2358], ["Sn", 0.0903, 0.7695, 0.3466], ["Sn", 0.526, 0.9946, 0.2563], ["Sn", 0.6353, 0.876, 0.4901], ["O", 0.4225, 0.6649, 0.0106], ["O", 0.8498, 0.0207, 0.1718], ["O", 0.2822, 0.2926, 0.5835], ["O", 0.0723, 0.0113, 0.6116], ["Sn", 0.0206, 0.1549, 0.7003], ["O", 0.3854, 0.9995, 0.6592], ["O", 0.4482, 0.2832, 0.8191], ["Sn", 0.8031, 0.2873, 0.8735], ["O", 0.1105, 0.3867, 0.374], ["O", 0.9293, 0.9986, 0.4322], ["O", 0.9119, 0.4824, 0.2073], ["O", 0.3122, 0.0476, 0.993], ["Sn", 0.7319, 0.5421, 0.9501], ["O", 0.2706, 0.2747, 0.9406], ["O", 0.0728, 0.5063, 0.926], ["O", 0.9607, 0.6357, 0.7327], ["O", 0.5399, 0.3146, 0.5624], ["Sn", 0.6515, 0.5581, 0.4527], ["O", 0.566, 0.0718, 0.1025], ["O", 0.1167, 0.918, 0.2401], ["Sn", 0.8507, 0.0034, 0.8507], ["O", 0.0515, 0.2258, 0.5469], ["O", 0.2254, 0.652, 0.8041], ["O", 0.9862, 0.4668, 0.5986], ["O", 0.4057, 0.458, 0.6836], ["O", 0.1019, 0.9894, 0.0394], ["O", 0.4582, 0.8935, 0.4147]]}, "structure_after_r2scan": {"lattice_angstrom": [[11.884, -0.107, -0.102], [-0.107, 11.732, -0.321], [-0.102, -0.321, 11.112]], "sites_fractional": [["O", 0.441, 0.6405, 0.2306], ["O", 0.1476, 0.4069, 0.7104], ["O", 0.2604, 0.7206, 0.313], ["O", 0.4649, 0.555, 0.4569], ["Sn", 0.9792, 0.9158, 0.144], ["Sn", 0.4186, 0.7107, 0.3983], ["Sn", 0.3036, 0.621, 0.6695], ["Sn", 0.1263, 0.3776, 0.5253], ["O", 0.6175, 0.5561, 0.641], ["O", 0.6685, 0.2803, 0.7174], ["O", 0.3368, 0.7531, 0.5541], ["Sn", 0.4213, 0.2004, 0.9581], ["O", 0.5902, 0.5246, 0.8673], ["O", 0.7868, 0.822, 0.5659], ["O", 0.8029, 0.1474, 0.9378], ["Sn", 0.0937, 0.0603, 0.4245], ["Sn", 0.5321, 0.9856, 0.7594], ["O", 0.8032, 0.5752, 0.4566], ["O", 0.5944, 0.7242, 0.4267], ["Sn", 0.751, 0.4216, 0.1928], ["O", 0.9041, 0.618, 0.9904], ["Sn", 0.0456, 0.5209, 0.0817], ["O", 0.8632, 0.0599, 0.6841], ["Sn", 0.947, 0.6129, 0.5325], ["O", 0.0155, 0.0808, 0.8591], ["O", 0.5137, 0.1359, 0.3924], ["Sn", 0.6212, 0.1919, 0.5371], ["O", 0.6144, 0.7483, 0.9581], ["O", 0.7623, 0.673, 0.8149], ["O", 0.5747, 0.8311, 0.6718], ["O", 0.2358, 0.8866, 0.7972], ["O", 0.6918, 0.9434, 0.8593], ["O", 0.7641, 0.1973, 0.4577], ["Sn", 0.2793, 0.6629, 0.1394], ["O", 0.9722, 0.791, 0.2537], ["O", 0.3821, 0.0217, 0.2321], ["O", 0.5443, 0.1084, 0.8934], ["O", 0.6846, 0.9707, 0.3727], ["O", 0.2312, 0.4964, 0.1394], ["Sn", 0.5525, 0.4109, 0.7277], ["Sn", 0.2787, 0.315, 0.7573], ["Sn", 0.8282, 0.096, 0.329], ["O", 0.9424, 0.2866, 0.7656], ["O", 0.8192, 0.4488, 0.8085], ["O", 0.9928, 0.1557, 0.3086], ["O", 0.0529, 0.5957, 0.3955], ["O", 0.7446, 0.382, 0.0097], ["O", 0.4193, 0.2693, 0.1234], ["Sn", 0.254, 0.3296, 0.1274], ["O", 0.3543, 0.3416, 0.3346], ["Sn", 0.5442, 0.6746, 0.0978], ["Sn", 0.1719, 0.0256, 0.8641], ["O", 0.6808, 0.5756, 0.1114], ["O", 0.0067, 0.7732, 0.5287], ["O", 0.1142, 0.6757, 0.1049], ["O", 0.2672, 0.0867, 0.4466], ["O", 0.6409, 0.4484, 0.3192], ["Sn", 0.2408, 0.9967, 0.1327], ["Sn", 0.3821, 0.4143, 0.4969], ["O", 0.6156, 0.0396, 0.6105], ["Sn", 0.3174, 0.9348, 0.5326], ["Sn", 0.9888, 0.3125, 0.2503], ["Sn", 0.3303, 0.7834, 0.8958], ["O", 0.2262, 0.1742, 0.2037], ["O", 0.4646, 0.9004, 0.9019], ["O", 0.1748, 0.8919, 0.4501], ["Sn", 0.9169, 0.7333, 0.8611], ["O", 0.1898, 0.1648, 0.7587], ["O", 0.2439, 0.5222, 0.5244], ["O", 0.0803, 0.3364, 0.1064], ["Sn", 0.6042, 0.9277, 0.0114], ["Sn", 0.3571, 0.1742, 0.3267], ["O", 0.8912, 0.8696, 0.9853], ["O", 0.9361, 0.8676, 0.7646], ["Sn", 0.9262, 0.914, 0.5884], ["O", 0.4324, 0.6952, 0.7702], ["O", 0.5605, 0.8392, 0.1644], ["O", 0.292, 0.8336, 0.0743], ["Sn", 0.9894, 0.4575, 0.7649], ["Sn", 0.599, 0.6909, 0.7736], ["O", 0.8216, 0.2728, 0.2378], ["Sn", 0.0959, 0.7542, 0.3651], ["Sn", 0.5411, 0.9844, 0.2782], ["Sn", 0.6438, 0.8773, 0.5142], ["O", 0.3946, 0.6525, 0.0044], ["O", 0.8439, 0.008, 0.1747], ["O", 0.2821, 0.2958, 0.5676], ["O", 0.0762, 0.0076, 0.6095], ["Sn", 0.0197, 0.1526, 0.6934], ["O", 0.3899, 0.017, 0.669], ["O", 0.4444, 0.2868, 0.796], ["Sn", 0.7911, 0.2832, 0.8502], ["O", 0.117, 0.368, 0.3509], ["O", 0.9295, 0.9939, 0.4297], ["O", 0.9187, 0.4701, 0.1938], ["O", 0.3004, 0.073, 0.98], ["Sn", 0.7496, 0.5464, 0.9428], ["O", 0.2814, 0.3065, 0.9428], ["O", 0.0676, 0.4658, 0.9185], ["O", 0.9746, 0.6262, 0.7255], ["O", 0.533, 0.3391, 0.5499], ["Sn", 0.6415, 0.5618, 0.4601], ["O", 0.6016, 0.056, 0.1335], ["O", 0.1177, 0.9728, 0.2543], ["Sn", 0.8576, 0.0021, 0.8605], ["O", 0.0585, 0.2152, 0.5344], ["O", 0.2211, 0.6616, 0.8146], ["O", 0.9776, 0.4496, 0.5768], ["O", 0.3914, 0.4689, 0.69], ["O", 0.1047, 0.9642, 0.0248], ["O", 0.4575, 0.8917, 0.4211]]}, "run_times": ["r²SCAN and HSE06 on the channel's crystal in our DFT code (4 atoms): 11 s on 16 vCPUs (Intel Xeon).", "melt, quench and vibrations of the glass with PET-MAD, 6 runs (111 atoms): 838 to 2,584 s each on 4 vCPUs (AMD EPYC, Intel Xeon).", "r²SCAN relaxation of the glass in our DFT code, 6 runs (111 atoms): 96 to 337 s each on 16 vCPUs (AMD EPYC).", "levels of the glass in our DFT code, once with HSE06 and twice with dielectric-dependent PBE0, 6 runs (111 atoms): 281 to 1,157 s each on 16 vCPUs (AMD EPYC, Intel Xeon).", "melt and quench of the insulator on the channel with PET-MAD, 10 runs (291 atoms): 908 to 3,306 s each on 16 vCPUs (AMD EPYC, Intel Xeon).", "r²SCAN relaxation of the stack in our DFT code, 10 runs (381 atoms): 415 to 918 s each on 16 vCPUs (AMD EPYC, Intel Xeon)."]}